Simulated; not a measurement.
{"formula": "Bi", "space_group": "Pnma", "property": "orbital make-up of the electronic states", "method": {"name": "r²SCAN+rVV10, with Löwdin's projections of the states", "program": "our DFT code", "known_error": "In our tests on 61 crystals, our DFT code and VASP agreed within 0.05 eV on a centre and 1 point on a share nine times in ten, but another choice of orbitals often changes a share by 10 to 60% of itself, and typically moves a centre by 0.1 eV, or by 0.3 for an early metal's d and 0.7 for a metal's p."}, "notes": ["Our DFT code projects the states on free atoms' orbitals, made orthogonal by Löwdin's method, and our own script averages over energy, so counts and shares are approximate.", "A shell's centre is the mean energy of the middle 80% of its filled states, over all its element's atoms, and its marks are the means around their 10% and 90% points. Its count includes its share of the bonds, so a formally empty shell has one too.", "Energies are from the Fermi level, and states are counted down to −17 eV. A shell may have gaps between its marks, so its centre is a mean and needn't be a level. Weight in a distant band can pull a mark far out, and the centre too.", "Densities of states are of both spins, and are converged to about 5%, except beside narrow peaks and in dips. Those at the Fermi level are averaged over about 0.1 eV, so beside a steep edge they take in its tail.", "The rest of the states lies in shells that aren't named, such as most elements' outer s, or in no orbital, as between the atoms.", "These states are calculated without spin–orbit coupling, which would split Bi 6p."], "values": {"filled_shells": {"Bi 6s": {"electrons_per_atom": 1.9, "centre_eV": -10.88, "lower_mark_eV": -12.8, "upper_mark_eV": -6.6}, "Bi 6p": {"electrons_per_atom": 3.1, "centre_eV": -2.66, "lower_mark_eV": -7.1, "upper_mark_eV": -0.8}}, "states_at_the_fermi_level_per_eV_per_atom": 0.27, "mean_states_per_eV_per_atom_in_ranges_from_the_fermi_level": {"−1.5 to 0 eV": 0.53, "−0.3 to 0 eV": 0.21, "0 to 0.3 eV": 0.39, "0 to 1.5 eV": 0.49}, "shares_at_the_fermi_level_percent": {"Bi 6p": 88, "Bi 6s": 10, "the rest": 3}, "states_at_the_fermi_level_per_eV_per_atom_of_its_element": {"Bi 6s": 0.026, "Bi 6p": 0.24}}, "structure": {"cell": {"a": 13.104, "b": 6.384, "c": 6.633}, "sites": [["Bi", "4c", 0.024, 0.25, 0.1761], ["Bi", "4c", 0.2206, 0.25, 0.6598], ["Bi", "4c", 0.2569, 0.25, 0.2033], ["Bi", "4c", 0.4868, 0.25, 0.7838]], "relaxed_in": "r²SCAN+rVV10", "starting_structure": "a calculated one from the Alexandria database"}, "ground_state": {"method": "r²SCAN+rVV10", "program": "our DFT code", "energy_above_hull_meV_per_atom": 50, "magnetic_order": "none"}, "notes_on_the_results": {"notes": ["Within 1.5 eV of the Fermi level the density of states, per eV and atom and averaged over about 0.1 eV, is highest (0.73) at −0.95 eV. Within 1.5 eV of the Fermi level it is lowest (0.20) at −0.15 eV.", "The remaining notes are on the crystal's structure and ground state.", "The crystal lies 50 meV per atom above another structure of this formula, a measured one (COD 9009658) in space group R-3m."]}, "run_times": {"this_property": ["Our DFT code, r²SCAN+rVV10 single point with density of states (16 atoms, 108 k-points, 550-point k-mesh for the density of states): 2.4 min on 16 vCPUs (Intel Xeon)."]}}